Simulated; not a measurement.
{"formula": "BaTiO3", "space_group": "Pm-3m", "property": "Seebeck coefficient against doping and temperature", "of": {"carriers": "electrons"}, "method": {"name": "Boltzmann equation at a constant relaxation time, on r²SCAN's bands with spin–orbit coupling", "program": "The DFT code and BoltzTraP2 26.3.1", "known_error": "In our only tests with gaps over 1 eV in r²SCAN, on three oxides and TiCoSb, whose gaps reach 2.2 eV, it fell short of all 14 measured coefficients, typically by a third."}, "notes": ["BoltzTraP2 interpolated the bands from 166 k-points that symmetry leaves distinct, and misses further points near the edges by about 1 meV.", "Each mass is that of one parabolic band with as many electrons and the same conductivity or Seebeck coefficient.", "While one sign of carrier conducts, the coefficient depends on how the relaxation time changes with energy, and not on its length. The second set of values has scattering in proportion to the density of states, which in doped crystals missed measurements by more, nearly always falling short, and sometimes had the wrong sign.", "Doping only moves the Fermi level in the static crystal's bands, which is crude at 10²¹ per cm³. Phonon drag and polarons are left out, and whether the crystal can be so doped or so heated isn't calculated.", "The remaining notes are on the crystal's structure and ground state.", "A measured crystal that otherwise matches it is reported with a distortion to a lower symmetry, which the calculated one lacks.", "The crystal lies 9 meV per atom above another structure of this formula, a measured one (COD 9016624) in space group R3m.", "A real form can lie above another if it is made at high pressure or temperature. DFT can also misrank two forms, as r²SCAN puts rutile above anatase, and hcp Co above bcc.", "The gap in r²SCAN is typically 20 to 30% too narrow, by our tests."], "caution": "Some of these results are doubtful; see the notes after them.", "structure": {"cell": {"a": 3.994}, "sites": [["Ba", "1a", 0, 0, 0], ["Ti", "1b", 0.5, 0.5, 0.5], ["O", "3c", 0, 0.5, 0.5]], "relaxed_in": "r²SCAN", "starting_structure": "a calculated one from the Materials Project"}, "values": {"net_doping_per_cm3": [1e+18, 1e+19, 1e+20, 1e+21], "seebeck_coefficient_microvolt_per_K": {"300 K": [-619, -422, -234, -86], "600 K": [-717, -519, -323, -142], "900 K": [-765, -567, -369, -179]}, "seebeck_coefficient_with_scattering_by_density_of_states_microvolt_per_K": {"300 K": [-539, -343, -167, -57], "600 K": [-655, -457, -266, -110], "900 K": [-718, -520, -325, -149]}, "conductivity_over_relaxation_time_1e18_per_ohm_m_s": {"300 K": [0.038, 0.38, 3.7, 36], "600 K": [0.036, 0.36, 3.6, 35], "900 K": [0.035, 0.35, 3.4, 33]}, "fermi_level_above_the_conduction_band_bottom_eV": {"300 K": [-0.11, -0.05, 0.02, 0.13], "600 K": [-0.29, -0.17, -0.05, 0.11], "900 K": [-0.49, -0.31, -0.13, 0.08]}, "conductivity_mass_in_electron_masses": {"300 K": [0.75, 0.75, 0.75, 0.78], "600 K": [0.78, 0.78, 0.78, 0.81], "900 K": [0.82, 0.82, 0.82, 0.85]}, "seebeck_mass_in_electron_masses": {"300 K": [2.7, 2.7, 2.8, 3.0], "600 K": [2.8, 2.8, 2.8, 2.8], "900 K": [2.7, 2.7, 2.7, 2.6]}, "highest_power_factor_over_relaxation_time_1e10_W_per_m_K2_s": {"300 K": 28, "600 K": 70, "900 K": 110}, "doping_at_that_power_factor_per_cm3": {"300 K": 5e+20, "600 K": 9e+20, "900 K": 1e+21}, "seebeck_coefficient_at_that_power_factor_microvolt_per_K": {"300 K": -119, "600 K": -150, "900 K": -179}, "gap_of_these_bands_eV": 2.16}, "ground_state": {"method": "r²SCAN", "program": "dft", "energy_above_hull_meV_per_atom": 9, "magnetic_order": "none"}, "notes_on_the_results": {"notes": ["The bands have a gap of 2.16 eV, against a gap of 2.17 eV without spin–orbit coupling.", "Within 0.3 eV of their bottom, the conduction bands have minima at Γ (one valley, shared by 2 bands) and at Γ (one valley, 0.03 eV higher).", "The highest power factor is sought among the dopings of 10¹⁷ to 10²¹ per cm³ that give the coefficient the carriers' own sign, and leave the Fermi level within 0.5 eV of the gap. At 900 K it is still rising at one of those limits."]}, "run_times": {"this_property": ["r²SCAN+SOC single point with band energies, 2 runs (5 atoms, 128 k-points): 16 s (bands at 38 k-points) and 18 s (bands at 40 k-points) on 4 vCPUs.", "r²SCAN+SOC single point with band energies (5 atoms, 128 k-points, bands at 124 k-points): 12 s on 16 vCPUs (AMD EPYC).", "BoltzTraP2, band interpolation and Boltzmann transport (5 atoms, 9 bands, 166 irreducible k-points): 11 s on 4 vCPUs (AMD EPYC).", "BoltzTraP2, band interpolation and search for valleys (5 atoms, 9 bands, 166 irreducible k-points): 6 s on 4 vCPUs (AMD EPYC).", "Together these used 6.6 vCPU-minutes."]}}